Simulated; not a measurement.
{"formula": "Y3Zn11", "space_group": "Immm", "property": "optical response and colour of a metal", "method": {"name": "r²SCAN", "program": "dft", "known_error": "In our tests on 21 metals, its reflectance near 633 nm missed the measured one by 4 percentage points in the median, but by 19 to 28 in copper, TiN and AuAl₂, and in an earlier test by 38 in VN."}, "notes": ["The spectrum is that of independent particles, without local fields or spin–orbit coupling. The free electrons' damping isn't calculated, but taken as 0.1 eV. The transitions between bands are smeared by 0.1 eV, and their lifetimes, which would smooth peaks and dips, are left out.", "A reflectance is a flat surface's at normal incidence, and the colour is that of its mirror reflection in daylight. They and ε are means over polarisations. The film is free-standing and has that mean ε, and the sunlight is AM1.5G. The sphere is far smaller than the wavelength, and a value for a range is a mean over photon energy.", "The lowest plasmon is taken as the first energy at which ε₁ rises through zero with an ε₂ under 2, or under 5 if that zero is sharp. The strongest peak of energy loss can lie far higher. Over 8 eV ε₁ often grazes zero, so the plasmon can be many eV wide, and another zero could have counted. Its energy hasn't been tested against measurement."], "values": {"unscreened_plasma_energy_of_free_electrons_eV": 4.23, "least_unscreened_plasma_energy_over_polarisations_eV": 3.63, "polarisation_of_plasmon_and_onset": "along a", "lowest_plasmon_eV": 13.23, "interband_onset_eV": null, "reflectance_percent": {"450 nm": 58, "550 nm": 56, "633 nm": 62, "650 nm": 63}, "permittivity_at_633_nm": {"ε1": -8.6, "ε2": 19}, "interband_ε2": {"0.5 eV": 77, "0.75 eV": 43, "1 eV": 33, "1.25 eV": 36, "1.5 eV": 32, "2 eV": 18, "3 eV": 13, "5 eV": 7.8}, "plasmonic_quality_−ε1/ε2_at_633_nm": 0.46, "colour_CIELAB": {"L*": 80, "a*": 3, "b*": -1, "C*": 3}, "sunlight_absorbed_by_an_opaque_piece_percent": 36, "daylight_through_a_10_nm_film_percent": 24, "width_of_hyperbolic_range_eV": 0.0, "absorption_of_a_small_sphere_in_water_um2_per_um3": {"400 to 700 nm": 16, "700 to 1350 nm": 4.5}, "mean_interband_ε2_from_800_to_2500_nm": 40}, "structure": {"cell": {"a": 4.328, "b": 8.809, "c": 12.791}, "sites": [["Y", "2a", 0, 0, 0], ["Y", "4i", 0, 0, 0.2936], ["Zn", "2d", 0.5, 0, 0.5], ["Zn", "4h", 0, 0.1831, 0.5], ["Zn", "8l", 0, 0.2816, 0.1388], ["Zn", "8l", 0, 0.3598, 0.3428]], "relaxed_in": "r²SCAN", "starting_structure": "a calculated one from the Materials Project"}, "ground_state": {"method": "r²SCAN", "program": "dft", "energy_above_hull_meV_per_atom": 0, "magnetic_order": "none"}, "notes_on_the_results": {"notes": ["The free electrons' plasma energy is 4.23 eV (5.2 along a, 3.6 along b and 3.7 along c). The plasmon is given for light polarised along a, where the crystal conducts best. That polarisation's ε₁ first rises through zero at 2.10 eV, but with an ε₂ of 12 that is too damped to count as a plasmon. The lowest zero that is sharp, or has little loss, is the plasmon at 13.23 eV.", "For light polarised along a, the ε₂ of the transitions between bands is already over 1 at 0.3 eV, the lowest energy that is looked at, so no onset is given. A clear window, in which it stays under 1 just above the plasmon, is looked for only where the plasmon lies under 5 eV.", "At 633 nm, by axis, ε is −3.3 + 13i along a, −12 + 23i along b and −10 + 21i along c. Depending on the polarisation, it reflects 52% along a, 67% along b and 65% along c, a contrast of 15 points.", "The absorption of a small sphere of it in water has no strong, clear peak between 0.5 and 5 eV, but rises to 69 μm² per μm³ by 5 eV. The sphere's plasmon needs ε₁ near −3.5 and a small ε₂.", "From 2.10 eV to 2.78 eV, ε₁ is negative for one polarisation and positive for another, and that is the widest of several such stretches. But to count as hyperbolic it has to be larger in size than ε₂ in both, and no such range is 0.05 eV wide. Within that stretch it comes nearest at 2.44 eV, where ε is 2.5 + 15i along a, −12 + 17i along b and −3.0 + 18i along c."]}, "run_times": {"this_property": ["r²SCAN single point with independent-particle optics (14 atoms, 288 k-points, 87 empty bands): 44 min on 4 vCPUs (AMD EPYC)."]}}